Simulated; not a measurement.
{"formula": "Ag2Zn8Al3", "space_group": "P2/m", "property": "plasma frequency and Fermi velocity", "method": {"name": "r²SCAN", "program": "The DFT code and BoltzTraP2 26.3.1", "known_error": "In our tests on 28 metals, its plasma frequencies missed the measured ones by 13% in the median and were mostly too high, most of all in the magnets Fe and FeSn, at 1.7 and 2.6 times the measured."}, "notes": ["BoltzTraP2 interpolated the bands from 5523 irreducible k-points. The sums over the Fermi surface are at 300 K, without spin–orbit coupling. The plasma frequency is Drude's, unscreened. All electrons are taken to have one mean free path λ, which isn't calculated. Correlations that make electrons heavier are left out."], "caution": "The crystal's structure or ground state is in some doubt; see the notes after the results.", "structure": {"cell": {"a": 7.185, "b": 4.624, "c": 7.243, "beta": 120.51}, "sites": [["Ag", "2m", 0.1486, 0, 0.4253], ["Zn", "2m", 0.2932, 0, 0.8541], ["Zn", "2m", 0.4303, 0, 0.291], ["Zn", "2n", 0.108, 0.5, 0.231], ["Zn", "2n", 0.2122, 0.5, 0.6447], ["Al", "1a", 0, 0, 0], ["Al", "2n", 0.3515, 0.5, 0.0662]], "relaxed_in": "r²SCAN", "starting_structure": "a calculated one from the Alexandria database"}, "values": {"plasma_frequency_eV": 6.36, "rms_fermi_velocity_1e5_m_per_s": 10.6, "resistivity_times_mean_free_path_1e-16_ohm_m2": 13.7, "lowest_plasma_frequency_eV": 5.12, "highest_plasma_frequency_eV": 7.08, "resistivity_times_mean_free_path_along_best_axis_1e-16_ohm_m2": 11.4, "resistivity_times_mean_free_path_along_worst_axis_1e-16_ohm_m2": 19.6}, "ground_state": {"method": "r²SCAN", "program": "dft", "energy_above_hull_meV_per_atom": 91, "magnetic_order": "none"}, "notes_on_the_results": {"notes": ["The plasma frequency is 7.08 eV along b, 6.71 at 11° from a and 5.12 at 11° from the normal to the ab plane, with a root mean square of 6.36. On their own k-mesh, these sums have 0.22 states per eV and atom at the Fermi level.", "The resistivity times λ is 11.4 × 10⁻¹⁶ Ω m² along b, 12.5 at 11° from a and 19.6 at 11° from the normal to the ab plane, with a harmonic mean of 13.7.", "The remaining notes are on the crystal's structure and ground state.", "The crystal's relaxation moved far from the starting structure."]}, "run_times": {"this_property": ["r²SCAN single point with band energies, 13 runs (13 atoms, 224 k-points): from 16 s (bands at 292 k-points) to 41 s (bands at 1,381 k-points) on 16 vCPUs, summing to 6.2 min.", "BoltzTraP2, band interpolation and Boltzmann transport, 4 runs (13 atoms, 7 bands): from 9 s (112 irreducible k-points) to 27 s (2,071 irreducible k-points) on 4 vCPUs (AMD EPYC), summing to 62 s.", "BoltzTraP2, band interpolation and Boltzmann transport (13 atoms, 7 bands, 5,523 irreducible k-points): 88 s on 32 vCPUs (Intel Xeon).", "Together these used 2.5 vCPU-hours."]}}